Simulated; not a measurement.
{"formula": "Pb2VCl6", "space_group": "R-3", "property": "orbital make-up of the electronic states", "method": {"name": "r²SCAN+U+rVV10 (U = 1 eV on V), with Löwdin's projections of the states", "program": "our DFT code", "known_error": "In our tests on eleven compounds of Cr to Ni, VASP's U, which acts on other orbitals than our DFT code's, gave the d states 1 to 9 points more of the valence edge, in one made the lowest empty state another band's, and moved the d states' centre up by up to 0.4 eV and the anion's p down by up to 0.6 in the five where those were compared, while another choice of orbitals often changes a share by 10 to 60% of itself."}, "notes": ["Our DFT code projects the states on free atoms' orbitals, made orthogonal by Löwdin's method, and our own script averages over energy, so counts and shares are approximate.", "A shell's centre is the mean energy of the middle 80% of its filled states, over all its element's atoms, and its marks are the means around their 10% and 90% points. Its count includes its share of the bonds, so a formally empty shell has one too.", "Energies are from the valence-band top, and states are counted down to −17 eV. A shell may have gaps between its marks, so its centre is a mean and needn't be a level. Weight in a distant band can pull a mark far out, and the centre too.", "The U lowers the filled states of the shell that it acts on and raises the empty ones, so these figures depend on its size.", "The shares of the highest filled and the lowest empty state are means over any states that are degenerate with them. Those within 0.3 eV can differ, since a flatter band nearby can outweigh that state.", "The rest of the states lies in shells that aren't named, such as most elements' outer s, or in no orbital, as between the atoms. Most metals' empty p shells aren't projected on, so their neighbours' counts and shares take in part of that weight.", "These states are calculated without spin–orbit coupling, which would split Pb 6p.", "The remaining notes are on the crystal's structure and ground state.", "In our tests on five chlorides and bromides, the gap in r²SCAN with a U was up to 1.5 eV too narrow.", "With spin–orbit coupling a gap in r²SCAN+U+rVV10 is usually too narrow, so it needn't be nearer the real one than the gap without.", "r²SCAN+U+rVV10 can choose the wrong magnetic order, or give one to a crystal that really has none."], "values": {"filled_shells": {"Pb 6s": {"electrons_per_atom": 2.0, "centre_eV": -7.86, "lower_mark_eV": -9.1, "upper_mark_eV": -2.7}, "Pb 6p": {"electrons_per_atom": 1.2, "centre_eV": null, "lower_mark_eV": null, "upper_mark_eV": -3.1}, "V 3d": {"electrons_per_atom": 3.7, "centre_eV": -0.95, "lower_mark_eV": -4.5, "upper_mark_eV": 0.0}, "Cl 3p": {"electrons_per_atom": 5.5, "centre_eV": -3.65, "lower_mark_eV": -5.1, "upper_mark_eV": -2.5}}, "shares_within_0.3_eV_of_the_valence_band_top_percent": {"V 3d": 86, "Cl 3p": 11, "Pb 6p": 2, "the rest": 1}, "shares_within_0.3_eV_of_the_conduction_band_bottom_percent": {"Pb 6p": 83, "Cl 3p": 5, "V 3d": 2, "Pb 6s": 1, "the rest": 8}, "shares_of_the_highest_filled_state_percent": {"V 3d": 84, "Cl 3p": 14, "Pb 6p": 1, "Pb 6s": 1, "the rest": 1}, "shares_of_the_lowest_empty_state_percent": {"Pb 6p": 85, "V 3d": 3, "Cl 3p": 3, "Pb 6s": 1, "the rest": 8}}, "structure": {"cell": {"a": 6.998, "c": 16.758}, "sites": [["Pb", "6c", 0, 0, 0.2142], ["V", "3a", 0, 0, 0], ["Cl", "18f", 0.068, 0.3122, 0.0871]], "relaxed_in": "r²SCAN+U+rVV10 (U = 1 eV on V)", "starting_structure": "a calculated one from the Alexandria database"}, "ground_state": {"method": "r²SCAN+U+rVV10", "program": "our DFT code", "energy_above_hull_meV_per_atom": 57, "magnetic_order": "antiferromagnetic"}, "notes_on_the_results": {"notes": ["Part of Pb 6p lies far down, among the s bands, which pull its lower mark down to −16.0 eV, and can pull its centre too, which comes out at −5.99 eV, so neither is given as a value."]}, "run_times": {"this_property": ["Our DFT code, r²SCAN+U+rVV10 single point with density of states (18 atoms, 5×5×5 k-mesh, 10×10×10 k-mesh for the density of states, spin-polarised): 1.7 min on 16 vCPUs (Intel Xeon)."]}}